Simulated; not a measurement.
{"formula": "Y3Ni2Zn4", "space_group": "C2/m", "property": "optical response and colour of a metal", "method": {"name": "r²SCAN", "program": "dft", "known_error": "In our tests on 21 metals, its reflectance near 633 nm missed the measured one by 4 percentage points in the median, but by 19 to 28 in copper, TiN and AuAl₂, and in an earlier test by 38 in VN."}, "notes": ["The spectrum is that of independent particles, without local fields or spin–orbit coupling. The free electrons' damping isn't calculated, but taken as 0.1 eV. The transitions between bands are smeared by 0.1 eV, and their lifetimes, which would smooth peaks and dips, are left out.", "A reflectance is a flat surface's at normal incidence, and the colour is that of its mirror reflection in daylight. They and ε are means over polarisations. The film is free-standing and has that mean ε, and the sunlight is AM1.5G. The sphere is far smaller than the wavelength, and a value for a range is a mean over photon energy.", "The lowest plasmon is taken as the first energy at which ε₁ rises through zero with an ε₂ under 2, or under 5 if that zero is sharp. The strongest peak of energy loss can lie far higher. Over 8 eV ε₁ often grazes zero, so the plasmon can be many eV wide, and another zero could have counted. Its energy hasn't been tested against measurement."], "structure": {"cell": {"a": 10.491, "b": 4.239, "c": 8.2, "beta": 111.5}, "sites": [["Y", "2a", 0, 0, 0], ["Y", "4i", 0.3223, 0, 0.3485], ["Ni", "4i", 0.3982, 0, 0.7309], ["Zn", "4i", 0.0426, 0, 0.3746], ["Zn", "4i", 0.2823, 0, 0.9428]], "relaxed_in": "r²SCAN", "starting_structure": "a calculated one from the Alexandria database"}, "values": {"unscreened_plasma_energy_of_free_electrons_eV": 4.47, "least_unscreened_plasma_energy_over_polarisations_eV": 3.91, "polarisation_of_plasmon_and_onset": "in the direction in which the crystal conducts best", "lowest_plasmon_eV": 13.08, "interband_onset_eV": null, "reflectance_percent": {"450 nm": 59, "550 nm": 60, "633 nm": 64, "650 nm": 65}, "permittivity_at_633_nm": {"ε1": -9.1, "ε2": 14}, "interband_ε2": {"0.5 eV": 82, "0.75 eV": 57, "1 eV": 35, "1.25 eV": 22, "1.5 eV": 18, "2 eV": 13, "3 eV": 6.7, "5 eV": 5.8}, "plasmonic_quality_−ε1/ε2_at_633_nm": 0.65, "colour_CIELAB": {"L*": 82, "a*": 1, "b*": 2, "C*": 2}, "sunlight_absorbed_by_an_opaque_piece_percent": 32, "daylight_through_a_10_nm_film_percent": 32, "width_of_hyperbolic_range_eV": 0.0, "absorption_of_a_small_sphere_in_water_um2_per_um3": {"400 to 700 nm": 25, "700 to 1350 nm": 4.8}, "mean_interband_ε2_from_800_to_2500_nm": 39}, "ground_state": {"method": "r²SCAN", "program": "dft", "energy_above_hull_meV_per_atom": 45, "magnetic_order": "none"}, "notes_on_the_results": {"notes": ["The free electrons' plasma energy is 4.47 eV (5.2 along b, 4.2 at 7° from a and 3.9 nearly perpendicular to the ab plane). The plasmon is given for light polarised in the direction in which the crystal conducts best. That polarisation's ε₁ first rises through zero at 3.82 eV, but with an ε₂ of 3.9 that is too damped to count as a plasmon. With such a loss a zero counts only if its width is under a fifth of its energy, and this one's width is 1.59 eV. The lowest zero that is sharp, or has little loss, is the plasmon at 13.08 eV.", "Up to 8 eV, the mean ε₂ of the transitions between bands has a local peak of 6.6 at 5.4 eV. For light polarised in the direction in which the crystal conducts best, the ε₂ of the transitions between bands is already over 1 at 0.3 eV, the lowest energy that is looked at, so no onset is given. A clear window, in which it stays under 1 just above the plasmon, is looked for only where the plasmon lies under 5 eV.", "At 633 nm, depending on the polarisation, the reflectance runs from 62 to 65%, a contrast of 4 points by the unrounded values.", "Between 0.5 and 5 eV, a small sphere of it in water absorbs with its most prominent peak at 3.40 eV, where its cross-section for each volume is 73 μm² per μm³ and ε is −2.8 + 4.0i for the polarisation that absorbs most. The sphere's plasmon needs ε₁ near −3.5 and a small ε₂.", "From 3.69 eV to 5.49 eV, ε₁ is negative for one polarisation and positive for another, and that is the widest of several such stretches. But to count as hyperbolic it has to be larger in size than ε₂ in both, and no such range is 0.05 eV wide. Within that stretch it comes nearest at 4.09 eV, where ε is −1.7 + 5.6i at 55° from c and 1.5 + 5.0i at 34° from a."]}, "run_times": {"this_property": ["r²SCAN single point with independent-particle optics (9 atoms, 400 k-points, 200-point k-mesh for the optics, 136 bands, k·p interpolation between the k-points): 51 s on 16 vCPUs (AMD EPYC)."]}}